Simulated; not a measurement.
{"formula": "K2Li2ThSe4", "space_group": "C2/m", "property": "electric field gradients and quadrupole couplings", "method": {"name": "r²SCAN+rVV10", "program": "dft", "known_error": "In our tests on 74 crystals, 83 quadrupole couplings of various elements lay typically 10% from the measured ones, and within 25% four times in five, though small ones can be far off."}, "notes": ["The gradients are for atoms at rest. Vzz is the tensor's principal value of largest size. A coupling is the size of eQVzz/h, for the isotope's tabulated quadrupole moment Q (Stone, IAEA, INDC(NDS)-0833, 2021). A site's number counts its element's sites in the structure's order.", "Spin–orbit coupling is left out, which can move the gradients at and beside Th. In our tests it moved some heavy elements' by next to nothing, and Bi's in Bi₂Se₃ by over half.", "We haven't compared a gradient at Th with measurement, so the known error doesn't cover it.", "The remaining notes are on the crystal's structure and ground state.", "The gap in r²SCAN+rVV10 is typically 20 to 30% too narrow, by our tests."], "caution": "Some of these results are doubtful; see the notes after them.", "values": {"sites": {"K": {"Vzz_1e21_V_per_m2": -0.38, "asymmetry": 0.52, "isotope": "39K", "quadrupole_coupling_size_MHz": 0.55, "highest_NQR_line_MHz": 0.287}, "Li": {"Vzz_1e21_V_per_m2": 0.032, "asymmetry": 0.91, "Vzz_axis": "towards a neighbouring Se", "isotope": "7Li", "quadrupole_coupling_size_MHz": 0.031, "highest_NQR_line_MHz": 0.018}, "Th": {"Vzz_1e21_V_per_m2": 13.3, "asymmetry": 0.1, "isotope": "229Th", "quadrupole_coupling_size_MHz": 1000, "highest_NQR_line_MHz": 299}, "Se1": {"Vzz_1e21_V_per_m2": 2.97, "asymmetry": 0.41}, "Se2": {"Vzz_1e21_V_per_m2": -1.67, "asymmetry": 0.03}}}, "structure": {"cell": {"a": 15.486, "b": 4.279, "c": 7.764, "beta": 110.66}, "sites": [["K", "4i", 0.1387, 0, 0.5633], ["Li", "4i", 0.316, 0, 0.01], ["Th", "2a", 0, 0, 0], ["Se", "4i", 0.1994, 0, 0.1786], ["Se", "4i", 0.4822, 0, 0.2421]], "relaxed_in": "r²SCAN+rVV10", "starting_structure": "a calculated one from the Alexandria database"}, "ground_state": {"method": "r²SCAN+rVV10", "program": "dft", "energy_above_hull_meV_per_atom": 12, "magnetic_order": "none"}, "notes_on_the_results": {"notes": ["Where the asymmetry is near 1, Vzz's sign and axis say little."]}, "run_times": {"this_property": ["r²SCAN+rVV10 single point with electric field gradients (9 atoms, 160 k-points): 37 s on 4 vCPUs (Intel Xeon)."]}}